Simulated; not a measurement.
{"material": "amorphous Tm₀.₇Al₀.₃O₀.₉₁N₀.₃₉ on SiGe₃", "family": "amorphous insulators on silicon, germanium and other cubic channels", "design": {"channel": "SiGe3", "host": "Tm", "guest": "Al", "share": 0.3, "nitrogen": 0.3}, "what": "one cell of amorphous Tm₀.₇Al₀.₃O₀.₉₁N₀.₃₉", "formula": "Al14Tm32N18O42", "method": "Quenched from the melt with the learned potential PET-MAD, which also gave the vibrations, and relaxed with its cell in r²SCAN (our DFT code). The gap with vibrations is from one snapshot, so its difference from the gap at rest is noisy. A gap is at Γ. It passes over one filled level for every 20 anions, and up to as many empty ones that are spread over fewer than ten atoms. The optical permittivity is from r²SCAN in VASP.", "check_against_measurements": {"summary": "This method failed its check, against internal photoemission from one group on 12 channels and photoemission from seven groups on silicon. Between channels, a change in the insulator's conduction edge over the channel's valence edge was 0.68 eV off (root mean square), where 0.5 was allowed and predicting no change gives 0.70. A change of insulator was 0.69 eV off for electrons, against 0.64, and 0.87 for holes, against 0.92. Without silica, both were about twice as far off as predicting no change. Against internal photoemission, the conduction edges of insulators other than silica lay 0.5 eV too low on silicon, on average, and 0.5 eV too high on germanium. Barriers for holes were 0.7 eV too high on average, and Al₂O₃'s and HfO₂'s on silicon 0.9 to 2.3 eV too high. Nine of the alloy channels weren't compared, SiGe among them. The channel's gap, which the barrier for electrons subtracts, is unchecked, as are the density, the permittivity and the bonds.", "properties": {}}, "known_limit": "Where our DFT code holds a lanthanide's 4f shell in the core, it uses pslibrary's PAW files with an added f projector. That projector was set by agreement with VASP, so a repeat in VASP isn't wholly independent.", "caveats": ["The learned potential treated Tm as Lu. DFT has Tm with its 4f shell in the core, so the edges leave out any 4f levels.", "By our own rule, a cell is partly crystallised if its cations' strongest Bragg peak is over half a perfect crystal's. Glassy ones have 0.15 to 0.4 of it, and some lie between.", "The hybrid's gaps of these glasses can miss those of real films by about 2 eV either way. Silica's is 9.9 eV against a measured 8.9 (Afanas'ev and Stesmans, 2000)."], "quench_ps": 13.8, "partly_crystallised": false, "density_g_cm3": 7.916, "optical_permittivity_zz": 4.261, "gap_ev": {"r2scan": 3.002, "hse06": 3.779, "dielectric_dependent_pbe0": 4.38, "dielectric_dependent_pbe0_with_vibrations": 4.192}, "cations": {"Al": {"anions_around": 4.0, "median_bond_angstrom": 1.822}, "Tm": {"anions_around": 6.25, "median_bond_angstrom": 2.278}}, "largest_force_left_ev_angstrom": 0.016, "structure_from_learned_potential": {"lattice_angstrom": [[11.187, 0.0, 0.0], [0.0, 11.187, 0.0], [0.0, 0.0, 11.187]], "sites_fractional": [["O", 0.4066, 0.2131, 0.694], ["Tm", 0.943, 0.1403, 0.3867], ["O", 0.5791, 0.2364, 0.1962], ["Tm", 0.0257, 0.2455, 0.7696], ["O", 0.7536, 0.3285, 0.3297], ["O", 0.9535, 0.3164, 0.4576], ["Al", 0.0127, 0.6696, 0.8291], ["Tm", 0.5221, 0.5311, 0.8145], ["Tm", 0.7798, 0.9, 0.4443], ["Al", 0.4288, 0.2363, 0.8525], ["Al", 0.7844, 0.4962, 0.0056], ["Al", 0.665, 0.1992, 0.3306], ["Tm", 0.4066, 0.2134, 0.2973], ["N", 0.455, 0.7553, 0.2126], ["O", 0.0978, 0.4516, 0.2116], ["O", 0.7563, 0.0749, 0.3485], ["Tm", 0.7762, 0.7626, 0.9045], ["N", 0.1541, 0.3632, 0.6742], ["O", 0.4583, 0.0237, 0.3377], ["Tm", 0.5668, 0.9137, 0.2041], ["O", 0.3762, 0.5803, 0.448], ["O", 0.6615, 0.6654, 0.7793], ["Tm", 0.6151, 0.4341, 0.2225], ["Al", 0.7935, 0.6848, 0.2015], ["O", 0.216, 0.4617, 0.0052], ["O", 0.9158, 0.759, 0.4956], ["N", 0.4481, 0.8961, 0.7867], ["Tm", 0.3061, 0.0206, 0.7447], ["O", 0.1273, 0.1013, 0.6743], ["Tm", 0.0336, 0.4758, 0.5595], ["Tm", 0.2136, 0.503, 0.8002], ["Tm", 0.4777, 0.423, 0.514], ["O", 0.127, 0.8513, 0.56], ["Tm", 0.1266, 0.0274, 0.2227], ["O", 0.3093, 0.3367, 0.4134], ["O", 0.6782, 0.7249, 0.5074], ["N", 0.9381, 0.8161, 0.7807], ["O", 0.8326, 0.3736, 0.0939], ["Al", 0.5522, 0.6915, 0.0785], ["Tm", 0.0394, 0.7474, 0.331], ["Tm", 0.2644, 0.6887, 0.5669], ["N", 0.0065, 0.2087, 0.2137], ["Tm", 0.576, 0.8079, 0.6655], ["Tm", 0.3318, 0.7543, 0.8712], ["O", 0.5923, 0.5117, 0.3881], ["Tm", 0.8188, 0.0129, 0.7082], ["O", 0.9272, 0.0141, 0.5485], ["Al", 0.3587, 0.9385, 0.429], ["N", 0.3597, 0.6138, 0.7241], ["N", 0.4453, 0.6167, 0.9799], ["Al", 0.3285, 0.0528, 0.0496], ["N", 0.8423, 0.5204, 0.5581], ["O", 0.9727, 0.9383, 0.3117], ["Tm", 0.7655, 0.3473, 0.5342], ["N", 0.8966, 0.5818, 0.9142], ["O", 0.995, 0.0092, 0.063], ["O", 0.343, 0.0443, 0.547], ["N", 0.636, 0.8302, 0.0326], ["N", 0.2456, 0.9153, 0.0813], ["N", 0.0773, 0.624, 0.6832], ["Al", 0.601, 0.1572, 0.0618], ["N", 0.5746, 0.1809, 0.9044], ["N", 0.6878, 0.5852, 0.1156], ["O", 0.2015, 0.8922, 0.8131], ["O", 0.6907, 0.4387, 0.891], ["O", 0.4206, 0.812, 0.5055], ["Tm", 0.2557, 0.5154, 0.3108], ["Tm", 0.0663, 0.599, 0.0715], ["Tm", 0.7175, 0.2669, 0.8048], ["Tm", 0.5263, 0.693, 0.3879], ["N", 0.1454, 0.6843, 0.9248], ["O", 0.4069, 0.4241, 0.1762], ["Al", 0.0065, 0.7696, 0.632], ["Tm", 0.2372, 0.2278, 0.5613], ["O", 0.4841, 0.0456, 0.0816], ["Al", 0.2952, 0.8025, 0.195], ["O", 0.3209, 0.1307, 0.9111], ["Al", 0.8071, 0.6398, 0.465], ["O", 0.735, 0.0792, 0.0895], ["O", 0.1298, 0.0988, 0.4321], ["O", 0.867, 0.5985, 0.3179], ["Al", 0.3725, 0.4787, 0.0275], ["Tm", 0.0874, 0.8775, 0.954], ["O", 0.6539, 0.9589, 0.5723], ["Tm", 0.7959, 0.5283, 0.742], ["O", 0.243, 0.8835, 0.33], ["N", 0.7204, 0.8152, 0.28], ["Tm", 0.5701, 0.9681, 0.9092], ["O", 0.714, 0.1765, 0.6397], ["O", 0.0534, 0.265, 0.9522], ["O", 0.8747, 0.351, 0.7164], ["O", 0.862, 0.1403, 0.8451], ["Tm", 0.9041, 0.182, 0.0419], ["O", 0.1303, 0.5969, 0.4357], ["O", 0.6146, 0.4205, 0.6593], ["O", 0.2721, 0.1573, 0.1611], ["Tm", 0.9267, 0.3901, 0.2693], ["Tm", 0.1549, 0.3026, 0.101], ["Al", 0.0873, 0.0038, 0.5541], ["N", 0.5504, 0.25, 0.438], ["N", 0.9342, 0.7489, 0.1303], ["O", 0.4048, 0.387, 0.8933], ["Tm", 0.5396, 0.1147, 0.5753], ["O", 0.7007, 0.9032, 0.7964], ["O", 0.1916, 0.6791, 0.2086], ["Tm", 0.8495, 0.9268, 0.1621]]}, "structure_after_r2scan": {"lattice_angstrom": [[11.015, 0.223, -0.084], [0.223, 11.331, 0.083], [-0.084, 0.083, 11.279]], "sites_fractional": [["O", 0.4026, 0.2101, 0.6913], ["Tm", 0.9369, 0.1453, 0.3865], ["O", 0.5831, 0.2363, 0.1942], ["Tm", 0.0274, 0.2457, 0.7722], ["O", 0.7676, 0.3085, 0.3376], ["O", 0.9715, 0.3157, 0.4614], ["Al", 0.0126, 0.6751, 0.8318], ["Tm", 0.5247, 0.5296, 0.8117], ["Tm", 0.781, 0.9, 0.4455], ["Al", 0.4222, 0.2381, 0.8478], ["Al", 0.7867, 0.4991, 0.0067], ["Al", 0.6656, 0.1941, 0.3304], ["Tm", 0.4067, 0.2149, 0.2922], ["N", 0.4535, 0.7454, 0.2138], ["O", 0.1001, 0.4551, 0.2122], ["O", 0.7558, 0.0656, 0.3384], ["Tm", 0.7703, 0.7621, 0.9115], ["N", 0.1586, 0.3612, 0.6777], ["O", 0.4476, 0.0218, 0.3333], ["Tm", 0.5561, 0.907, 0.201], ["O", 0.3831, 0.5783, 0.4457], ["O", 0.6614, 0.6651, 0.78], ["Tm", 0.6267, 0.4297, 0.2168], ["Al", 0.7935, 0.6898, 0.1991], ["O", 0.2138, 0.4633, 0.004], ["O", 0.9215, 0.7568, 0.4947], ["N", 0.4438, 0.8937, 0.7812], ["Tm", 0.299, 0.023, 0.744], ["O", 0.1195, 0.1031, 0.6668], ["Tm", 0.0416, 0.4786, 0.5571], ["Tm", 0.216, 0.5015, 0.8007], ["Tm", 0.4793, 0.4166, 0.5093], ["O", 0.1308, 0.8506, 0.5708], ["Tm", 0.127, 0.0304, 0.2281], ["O", 0.306, 0.3376, 0.4088], ["O", 0.6827, 0.7244, 0.5081], ["N", 0.9328, 0.8178, 0.7774], ["O", 0.8226, 0.379, 0.1071], ["Al", 0.5462, 0.6883, 0.078], ["Tm", 0.0404, 0.7487, 0.3291], ["Tm", 0.2724, 0.6908, 0.561], ["N", 0.0081, 0.2133, 0.2159], ["Tm", 0.5786, 0.8091, 0.6645], ["Tm", 0.3299, 0.7551, 0.8688], ["O", 0.6022, 0.4994, 0.3856], ["Tm", 0.824, 0.0076, 0.7149], ["O", 0.9232, 0.0102, 0.5462], ["Al", 0.357, 0.9383, 0.4305], ["N", 0.3584, 0.6168, 0.7229], ["N", 0.4447, 0.6102, 0.9787], ["Al", 0.3248, 0.0555, 0.0503], ["N", 0.844, 0.5173, 0.5538], ["O", 0.9747, 0.9364, 0.3134], ["Tm", 0.7683, 0.3487, 0.5353], ["N", 0.9015, 0.5832, 0.919], ["O", 0.9942, 0.0144, 0.0735], ["O", 0.3415, 0.0425, 0.5468], ["N", 0.617, 0.8279, 0.0279], ["N", 0.2488, 0.919, 0.0882], ["N", 0.0699, 0.6208, 0.6882], ["Al", 0.5984, 0.1578, 0.0598], ["N", 0.572, 0.1861, 0.9036], ["N", 0.6903, 0.59, 0.1144], ["O", 0.1957, 0.9051, 0.8274], ["O", 0.7002, 0.4405, 0.8891], ["O", 0.4263, 0.8092, 0.5033], ["Tm", 0.2608, 0.5174, 0.3077], ["Tm", 0.0643, 0.6017, 0.0701], ["Tm", 0.7145, 0.2688, 0.7997], ["Tm", 0.5342, 0.6855, 0.3878], ["N", 0.1457, 0.69, 0.9275], ["O", 0.4077, 0.4204, 0.1745], ["Al", 0.0071, 0.7696, 0.6338], ["Tm", 0.2287, 0.2269, 0.5534], ["O", 0.4831, 0.052, 0.0831], ["Al", 0.2935, 0.8009, 0.1991], ["O", 0.3198, 0.1304, 0.9088], ["Al", 0.8145, 0.6412, 0.4633], ["O", 0.7373, 0.0808, 0.0812], ["O", 0.127, 0.0915, 0.429], ["O", 0.8746, 0.6036, 0.3164], ["Al", 0.3725, 0.4758, 0.0253], ["Tm", 0.0839, 0.8793, 0.9658], ["O", 0.6576, 0.9575, 0.5761], ["Tm", 0.8071, 0.5312, 0.7416], ["O", 0.2411, 0.876, 0.3354], ["N", 0.7184, 0.8141, 0.2811], ["Tm", 0.5601, 0.9714, 0.9074], ["O", 0.7147, 0.1752, 0.6392], ["O", 0.0478, 0.2704, 0.955], ["O", 0.8735, 0.3502, 0.7153], ["O", 0.8667, 0.1405, 0.8447], ["Tm", 0.9021, 0.1855, 0.0446], ["O", 0.1373, 0.5993, 0.4366], ["O", 0.6122, 0.4165, 0.6589], ["O", 0.2693, 0.1586, 0.1591], ["Tm", 0.9328, 0.3926, 0.2762], ["Tm", 0.1535, 0.3069, 0.101], ["Al", 0.0849, 0.0012, 0.5522], ["N", 0.5501, 0.2444, 0.4352], ["N", 0.9274, 0.7567, 0.1225], ["O", 0.3998, 0.3892, 0.8862], ["Tm", 0.5397, 0.1135, 0.577], ["O", 0.6981, 0.9072, 0.8022], ["O", 0.1893, 0.6819, 0.2081], ["Tm", 0.8449, 0.9347, 0.169]]}, "run_times": ["r²SCAN and HSE06 on the channel's crystal in our DFT code (8 atoms): 227 s on 16 vCPUs (AMD EPYC).", "melt, quench and vibrations of the glass with PET-MAD, 6 runs (106 atoms): 1,789 to 2,173 s each on 4 vCPUs (AMD EPYC).", "r²SCAN relaxation of the glass in our DFT code, 6 runs (106 atoms): 152 to 330 s each on 16 vCPUs (AMD EPYC, Intel Xeon).", "levels of the glass in our DFT code, once with HSE06 and twice with dielectric-dependent PBE0, 6 runs (106 atoms): 190 to 588 s each on 16 vCPUs (AMD EPYC, Intel Xeon).", "melt and quench of the insulator on the channel with PET-MAD, 10 runs (231 atoms): 570 to 1,096 s each on 16 vCPUs (AMD EPYC, Intel Xeon).", "r²SCAN relaxation of the stack in our DFT code, 10 runs (231 atoms): 243 to 454 s each on 16 vCPUs (AMD EPYC)."]}